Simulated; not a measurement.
{"formula": "BaCr2(SeO3)4", "space_group": "P-1", "property": "refractive index and optical absorption", "method": {"name": "r²SCAN+U by independent particles, moved to HSE06's gap, without excitons, local fields, phonons or spin–orbit coupling", "program": "dft", "known_error": "We have no test on magnets, and in our tests on 54 other crystals with direct gaps over 1.2 eV, it missed the refractive index measured below the gap by 3% on average."}, "notes": ["In a magnet one shift for all transitions is crude, and those within an ion's own shell, which colour many such crystals, are missing.", "The onsets share the error of HSE06's gap. In our tests on 44 magnetic insulators of 3d metals, HSE06 missed the measured gap, mostly an edge of absorption, by 0.7 eV on average, and was usually too wide.", "The remaining notes are on the crystal's structure and ground state.", "In our tests on oxides, the gap in r²SCAN with a U missed measured ones by 0.5 eV on average, and was about as often too wide as too narrow.", "r²SCAN+U can choose the wrong magnetic order, or give one to a crystal that really has none."], "values": {"refractive_index_at_long_wavelengths": 1.9, "electronic_permittivity": 3.61, "refractive_index_at_589_nm": 1.94, "refractive_index_at_589_nm_by_polarisation": {"nearly perpendicular to the ac plane": 1.86, "at 13° from c": 1.95, "at 9° from a": 1.99}, "birefringence_at_long_wavelengths": 0.122, "birefringence_at_589_nm": 0.13, "abbe_number": 35, "onset_of_direct_absorption_at_1_per_μm_eV": 4.79, "onset_above_band_gap_eV": 0.28, "onset_of_direct_absorption_at_10_per_μm_eV": 5.52, "direct_absorption_at_589_nm_per_μm": 0, "efficiency_of_an_ideal_solar_cell_0.5_μm_thick_by_direct_absorption_percent": 0.0}, "structure": {"cell": {"a": 5.223, "b": 6.826, "c": 7.732, "alpha": 85.4, "beta": 90.07, "gamma": 85.8}, "sites": [["Ba", "1a", 0, 0, 0], ["Cr", "1b", 0, 0, 0.5], ["Cr", "1e", 0.5, 0.5, 0], ["Se", "2i", 0.0074, 0.449, 0.2567], ["Se", "2i", 0.4812, 0.2076, 0.6691], ["O", "2i", 0.0262, 0.7119, 0.569], ["O", "2i", 0.1708, 0.6404, 0.9046], ["O", "2i", 0.2363, 0.9339, 0.31], ["O", "2i", 0.2741, 0.0274, 0.6701], ["O", "2i", 0.3124, 0.3809, 0.1982], ["O", "2i", 0.4464, 0.2519, 0.8842]], "relaxed_in": "r²SCAN+U (U = 1 eV on Cr)", "starting_structure": "a guess, made by putting other elements into another crystal's structure, and relaxing or resizing it with learned potentials"}, "ground_state": {"method": "r²SCAN+U", "program": "dft", "energy_above_hull_meV_per_atom": 0, "magnetic_order": "antiferromagnetic"}, "notes_on_the_results": {"notes": ["Every transition is moved up by 1.47 eV, which makes the least direct gap 4.73 eV, as in HSE06. The band gap in HSE06 is 4.51 eV, and without phonons nothing is absorbed between the two.", "The transition across r²SCAN+U's least direct gap is forbidden or nearly so: its Kane energy 2|p|²/m is under 0.01 eV. The first transition at that point whose mean Kane energy is 1 eV or more lies 1.68 eV higher.", "Some polarisation reaches 1 per μm at 4.77 eV, and at 5.20 eV all of them do, a spread of 0.43 eV. The first polarisation lies at 40° from c and the last at 32° from a, 75° apart.", "Up to 12 eV, the mean ε₂, smoothed by 0.1 eV, has a peak of 4.5 at 6.9 eV."]}, "run_times": {"this_property": ["HSE06 single point with band energies (38 atoms, 12 k-points, bands at 7 k-points, spin-polarised): 65 s on 32 vCPUs (AMD EPYC).", "r²SCAN+U single point with independent-particle optics (38 atoms, 72 k-points, 320 bands, k·p interpolation between the k-points, spin-polarised): 3.8 min on 16 vCPUs (AMD EPYC).", "r²SCAN+U single point with independent-particle optics (38 atoms, 72 k-points, 1 k-point for the optics, 90 empty bands, spin-polarised): 98 s on 16 vCPUs (AMD EPYC).", "Together these used 2.0 vCPU-hours."]}}